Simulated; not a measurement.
{"material": "amorphous Fe₇₁Zr₁₄Co₉Si₆", "nominal_atomic_percent": {"Co": 9.0, "Fe": 71.0, "Si": 6.0, "Zr": 14.0}, "how_its_cells_were_made": "The learned potential PET-OMat-S 1.0 cooled 4 melts of about 100 atoms (starting temperature 1700 to 1900 K) at 19 to 60 K/ps, with its pressure corrected to DFT's, to 45% of their starting temperature, and then to 300 K in a few ps. VASP, in r²SCAN at one k-point, with collinear spin from a ferromagnetic start, then relaxed each glass's atoms and volume at 0 K. So fast a quench leaves more disorder than a real glass has, and the composition may really crystallise or unmix.", "cell": "Number 3 of 4. One cell's values scatter about the glass's.", "atoms_in_the_cell": {"Co": 8, "Fe": 70, "Si": 6, "Zr": 14}, "structure": {"method": "A learned potential's quench, relaxed in r²SCAN by VASP.", "cubic_cell_side_angstrom": 10.948, "positions_angstrom": {"Co": [[6.19, 9.85, 1.33], [8.79, 2.93, 3.12], [6.99, 10.42, 8.39], [1.99, 2.33, 5.36], [4.41, 5.45, 3.84], [3.23, 0.73, 1.75], [2.75, 5.47, 7.48], [6.93, 0.76, 10.69]], "Fe": [[7.27, 3.25, 1.36], [5.28, 1.62, 1.29], [9.58, 7.81, 10.66], [7.54, 0.82, 2.24], [9.12, 0.04, 6.96], [2.42, 6.35, 5.17], [6.76, 10.84, 6.09], [1.47, 7.93, 0.67], [6.46, 5.59, 0.77], [2.79, 3.15, 1.13], [8.26, 1.6, 8.77], [10.83, 9.99, 0.61], [2.59, 3.09, 7.58], [9.1, 6.64, 6.04], [6.7, 6.65, 4.86], [0.94, 2.86, 10.12], [8.8, 9.18, 5.45], [1.48, 1.8, 3.13], [4.96, 10.29, 10.32], [0.92, 4.6, 5.89], [0.76, 4.6, 8.46], [4.54, 9.97, 5.38], [9.74, 3.43, 9.14], [4.79, 6.18, 6.44], [8.56, 4.69, 4.77], [1.94, 6.61, 9.43], [8.58, 9.93, 1.06], [5.93, 4.29, 5.36], [10.6, 2.87, 4.62], [6.44, 2.59, 3.68], [5.86, 1.53, 8.57], [5.61, 6.99, 2.53], [10.8, 5.42, 3.64], [7.1, 5.98, 7.25], [0.57, 8.63, 9.4], [10.18, 0.85, 2.55], [8.47, 4.7, 10.66], [2.03, 4.34, 3.33], [3.84, 2.6, 3.5], [2.97, 0.3, 4.14], [0.35, 9.74, 7.31], [2.46, 0.13, 6.62], [9.64, 4.49, 6.95], [9.3, 10.41, 9.58], [5.33, 0.45, 3.44], [2.26, 10.16, 0.16], [7.81, 7.52, 1.32], [3.43, 8.34, 10.01], [6.17, 8.45, 6.39], [2.34, 9.06, 4.71], [9.54, 9.56, 3.17], [1.16, 9.77, 2.63], [0.03, 3.28, 2.1], [0.5, 0.44, 9.52], [7.22, 6.58, 9.68], [4.62, 10.43, 7.81], [8.67, 7.11, 3.62], [10.47, 7.58, 2.04], [5.7, 8.26, 8.66], [1.93, 7.04, 2.92], [9.1, 5.2, 1.94], [7.3, 9.1, 10.27], [6.99, 5.03, 3.09], [0.39, 6.81, 7.41], [4.98, 4.0, 7.68], [4.39, 7.71, 4.55], [9.59, 5.96, 8.9], [4.62, 6.16, 9.12], [7.47, 4.01, 8.5], [8.46, 0.6, 4.43]], "Si": [[5.03, 4.0, 2.04], [1.11, 1.19, 0.88], [3.43, 4.2, 5.54], [5.49, 7.79, 0.16], [2.88, 4.35, 9.7], [2.36, 10.12, 8.77]], "Zr": [[4.63, 1.74, 6.02], [8.75, 8.35, 7.99], [3.52, 6.01, 0.9], [9.42, 1.82, 0.25], [7.81, 2.52, 6.3], [3.83, 9.11, 2.18], [0.13, 7.87, 4.89], [0.23, 0.08, 4.95], [0.44, 5.3, 0.38], [6.81, 9.2, 3.71], [3.08, 8.15, 7.17], [3.23, 1.53, 9.73], [5.51, 3.62, 10.31], [0.12, 1.99, 7.4]]}}, "density": {"method": "The volume that VASP's r²SCAN gave after the learned potential's quench.", "known_error": "Against 31 measured amorphous metals it was 3% high on average, and its root-mean-square error in a change was 9%.", "g_per_cm3": 7.37}}